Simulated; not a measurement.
{"formula": "Hf3AuC", "space_group": "Pm-3m", "property": "plasma frequency and Fermi velocity", "method": {"name": "r²SCAN", "program": "The DFT code and BoltzTraP2 26.3.1", "known_error": "In our tests on 28 metals, its plasma frequencies missed the measured ones by 13% in the median and were mostly too high, most of all in the magnets Fe and FeSn, at 1.7 and 2.6 times the measured."}, "notes": ["BoltzTraP2 interpolated the bands from 110 irreducible k-points. The sums over the Fermi surface are at 300 K, without spin–orbit coupling. The plasma frequency is Drude's, unscreened. All electrons are taken to have one mean free path λ, which isn't calculated. Correlations that make electrons heavier are left out."], "caution": "The crystal's structure or ground state is in some doubt; see the notes after the results.", "structure": {"cell": {"a": 4.439}, "sites": [["Hf", "3c", 0, 0.5, 0.5], ["Au", "1a", 0, 0, 0], ["C", "1b", 0.5, 0.5, 0.5]], "relaxed_in": "r²SCAN", "starting_structure": "a calculated one from the Open Quantum Materials Database"}, "values": {"plasma_frequency_eV": 3.29, "rms_fermi_velocity_1e5_m_per_s": 4.61, "resistivity_times_mean_free_path_1e-16_ohm_m2": 22.6}, "ground_state": {"method": "r²SCAN", "program": "dft", "energy_above_hull_meV_per_atom": 105, "magnetic_order": "none"}, "notes_on_the_results": {"notes": ["On their own k-mesh, these sums have 0.34 states per eV and atom at the Fermi level.", "The remaining notes are on the crystal's structure and ground state.", "The crystal lies 105 meV per atom above another structure of this formula, one from OQMD in space group Cmcm."]}, "run_times": {"this_property": ["r²SCAN single point with band energies, 3 runs (5 atoms, 500 k-points): from 5 s (bands at 44 k-points) to 10 s (bands at 320 k-points) on 4 vCPUs (AMD EPYC), summing to 21 s.", "BoltzTraP2, band interpolation and Boltzmann transport, 2 runs (5 atoms): 5 s (3 bands, 110 irreducible k-points) and 6 s (5 bands, 44 irreducible k-points) on 4 vCPUs (AMD EPYC).", "Together these used 2.1 vCPU-minutes."]}}